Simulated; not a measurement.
{"formula": "Y8C3OSe3", "space_group": "R-3m", "property": "electric field gradients and quadrupole couplings", "method": {"name": "r²SCAN", "program": "dft", "known_error": "In our tests on 74 crystals, 83 quadrupole couplings of various elements lay typically 10% from the measured ones, and within 25% four times in five, though small ones can be far off."}, "notes": ["The gradients are for atoms at rest. Vzz is the tensor's principal value of largest size. A coupling is the size of eQVzz/h, for the isotope's tabulated quadrupole moment Q (Stone, IAEA, INDC(NDS)-0833, 2021). A site's number counts its element's sites in the structure's order."], "caution": "Some of these results are doubtful; see the notes after them.", "values": {"sites": {"Y1": {"Vzz_1e21_V_per_m2": 0.99, "asymmetry": 0.0}, "Y2": {"Vzz_1e21_V_per_m2": 10.4, "asymmetry": 0.15}, "C": {"Vzz_1e21_V_per_m2": -0.39, "asymmetry": 0.52}, "O": {"Vzz_1e21_V_per_m2": -0.39, "asymmetry": 0.0, "Vzz_axis": "along c", "isotope": "17O", "quadrupole_coupling_size_MHz": 0.239, "highest_NQR_line_MHz": 0.072}, "Se": {"Vzz_1e21_V_per_m2": -5.09, "asymmetry": 0.63}}}, "structure": {"cell": {"a": 7.426, "c": 19.397}, "sites": [["Y", "6c", 0, 0, 0.2348], ["Y", "18h", 0.1617, 0.8383, 0.0977], ["C", "9d", 0.5, 0, 0.5], ["O", "3b", 0, 0, 0.5], ["Se", "9e", 0.5, 0, 0]], "relaxed_in": "r²SCAN", "starting_structure": "a calculated one from the Alexandria database"}, "ground_state": {"method": "r²SCAN", "program": "dft", "energy_above_hull_meV_per_atom": 50, "magnetic_order": "none"}, "notes_on_the_results": {"notes": ["By Löwdin's projections, O's p orbital along the axis of Vzz holds 1.68 electrons, and the two across it 1.66 each on average. These counts move charge from anions to cations, so they compare only between sites with like neighbours, and to about 0.03 electron. In our tests an imbalance of under 0.2 electron followed the gradient poorly.", "At Y1, Y2, C and Se, a coarser mesh of k-points may change the gradient by up to a quarter, or by 0.04 × 10²¹ V/m² where it is small."]}, "run_times": {"this_property": ["r²SCAN single point with electric field gradients, 2 runs (15 atoms): 8 s (7×7×7 k-mesh) and 14 s (9×9×9 k-mesh) on 16 vCPUs (AMD EPYC).", "r²SCAN single point (15 atoms, 7×7×7 k-mesh): 12 s on 16 vCPUs (AMD EPYC).", "Together these used 9.1 vCPU-minutes."]}}